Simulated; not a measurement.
{"fragment": "CH3CH(CH3)NCHCH3", "formula": "C5H11N", "face": "CoSi₂(110)", "about": "Part of a network of reactions for the thermal atomic layer deposition of CoSi2 on itself. The slab was cut from the crystal at rev-vdW-DF2's lattice (a = 5.349 Å), and is 7.6 Å thick, with its lowest 60% of atoms held and Co and Si outermost. In rev-vdW-DF2 its surface energy is 16% above that of the lowest face that was tried, (111), at chemical potentials midway between those of the film's equilibria with its two neighbouring solids. In rev-vdW-DF2's tests of this slab with Cl, CO and an adatom, a finer k-mesh than the energies' moved an energy of adsorption by up to 0.03 eV (1.8%), a wider cell (where the site was the same) by 0.02 eV (1.3%), and more held layers by 0.03 eV (1.8%), where the percentages are of those energies' mean size.", "method": "Plane-wave PAW DFT. rev-vdW-DF2 made the structures and vibrations, from starts that learned potentials proposed, and r²SCAN+rVV10, optB88-vdW and RPBE are single points on those structures. optB88-vdW is close kin to rev-vdW-DF2, so their agreement shows little, and RPBE has no dispersion, so it binds large fragments too weakly. A star marks what is adsorbed. Each fragment is alone in its cell on a clean face, where a film that grows is crowded and rough. Energies are electronic, with no zero-point energy unless they say so. The slab is Co30Si60, with its lowest 54 atoms held, in a cell of 1.21 nm² by 25 Å, with a dipole correction. Its k-mesh is 2×2 shifted for structures and 3×3 shifted for energies, which are extrapolated from a Gaussian smearing of 0.2 eV. Each energy had a search for lower electronic states. rev-vdW-DF2's also tested for a magnet, and the other methods have spin only where it found one. Free molecules and solids were relaxed in rev-vdW-DF2 too, in cells and meshes of their own, and each method has one cutoff for them and the slab. Atoms count as bonded within 1.22 times the sum of their covalent radii plus 0.1 Å, and hollows of different stacking aren't told apart. Wavenumbers are with the slab held still, so by the reduced mass the stretch of a bond to one of its atoms is too low, by up to about half where that atom is much the lighter.", "search": "The learned potential PET-MAD relaxed 112 starts, which were made by docking it at random sites. It then tried 96 changes to the lowest. Another learned potential relaxed 144 more starts. DFT relaxed 5 of the proposed structures.", "known_errors": ["Against 9 binding energies of H, O and small molecules on Ru, Rh and Ir, derived from measurements, the mean absolute error was 0.33 eV (29% of the mean size) in rev-vdW-DF2, 0.49 (43%) in r²SCAN+rVV10, 0.33 (29%) in optB88-vdW and 0.29 (25%) in RPBE. In rev-vdW-DF2, all of them were too strong. RPBE's error is mostly that of NH₃ and two alkanes, which it binds too weakly or not at all. In rev-vdW-DF2, 7 differences between them of over 0.2 eV (0.61 on average) were 25% off, and 100% had the right sign. So rev-vdW-DF2 missed our pass mark (0.2 eV and 25%, with differences under 50% off and 85% right in sign). Trends between faces are barely tested. No measured case had a halogen, a precursor or a large ligand, or was on Mo or a compound.", "A random 75 early fragments were searched again, about three times as hard and from another seed. In rev-vdW-DF2 that found a state over 0.1 eV lower (3% of a mean formation energy) in 6 of them, by at most 0.8 eV. The larger ones among them had had about 50 to 65 starts on PET-MAD, where later ones have 112."], "first_starts_that_became_something_else_on_PET-MAD": {"CH3CH(CH3)NCCH3* + H*": 1}, "adsorption_energy_eV": {"reaction": "CH3CH(CH3)NCHCH3(g) → CH3CH(CH3)NCHCH3*", "rev-vdW-DF2": -1.69, "r²SCAN+rVV10": -1.88, "optB88-vdW": -1.84, "RPBE": -0.44, "range": "1.44 eV, 98% of their mean size (0.19 eV without RPBE)", "signs": "agree"}, "formation_energy_eV": {"reaction": "5 CH4(g) + NH3(g) → CH3CH(CH3)NCHCH3* + 6 H2(g)", "rev-vdW-DF2": 2.83, "r²SCAN+rVV10": 3.24, "optB88-vdW": 2.64, "RPBE": 4.79, "range": "2.15 eV, 64% of their mean size (0.60 eV without RPBE)", "signs": "agree"}, "desorption": {"about": "Whole, by detailed balance with an ideal gas, assuming that every collision sticks with no barrier, on 15 sites a nm². It may react sooner. The adsorbate's atoms vibrate harmonically on a rigid slab, with imaginary modes and those under 50 cm⁻¹ raised to that, which understates the entropy of what is loosely bound.", "°C": [200, 300, 400], "rev-vdW-DF2_zero_point_change_on_adsorbing_eV": 0.05, "free_energy_of_adsorption_at_10_Pa_eV": {"rev-vdW-DF2": [-0.23, 0.06, 0.35], "r²SCAN+rVV10": [-0.42, -0.13, 0.16], "optB88-vdW": [-0.38, -0.09, 0.2]}, "log10_rate_constant_per_s": {"rev-vdW-DF2": [1.5, 4.4, 6.5], "r²SCAN+rVV10": [-0.6, 2.7, 5.1], "optB88-vdW": [-0.1, 3.1, 5.4], "range": [2.1, 1.7, 1.4]}, "unbound_at_this_structure_or_too_weakly_bound_for_a_rate_in": ["RPBE"]}, "in_rev-vdW-DF2": {"bonded": "C to 1 Si; N to 1 Si", "bonds_to_the_slab_Å": {"C5–Si(s)": [1.95], "N7–Si(s)": [1.75]}, "own_bonds_Å": {"C1–C5": 1.53, "C5–N7": 1.46, "N7–C8": 1.49, "C8–C10": 1.53, "C8–C14": 1.53}, "bader_charge_e": -1.26, "bader_charges_e": {"C1": 0.02, "C5": -0.25, "N7": -1.39, "C8": 0.34, "C10": 0.02, "C14": 0.02}, "work_function_eV": {"clean": 5.09, "with_it": 4.5}, "largest_move_of_a_slab_atom_Å": 0.34, "wavenumbers_cm-1": "39 64 91 115 149 198 218 245 254 284 293 387 411 454 514 662 830 883 896 921 928 965 1036 1069 1106 1122 1144 1175 1272 1299 1342 1345 1351 1364 1419 1424 1431 1442 1446 1451 2799 2862 2922 2930 2940 2984 2992 3003 3007 3014 3028", "poses_and_their_eV_above_it_on_the_structures_mesh": [["C to 1 Si; N to 1 Si", 0.0], ["C to 1 Si; N to 1 Si", 0.02], ["C to 1 Si; N to 1 Si", 0.05], ["C to 1 Co and 1 Si; N to 1 Co and 1 Si", 0.27]], "structure_Å": "C1 0.00 0.00 2.74; H2 -1.07 -0.27 2.69; H3 0.33 -0.13 3.78; H4 0.10 1.06 2.47; C5 0.81 -0.87 1.78; H6 0.76 -1.93 2.14; N7 2.21 -0.50 1.62; C8 3.14 -0.55 2.78; H9 4.15 -0.67 2.34; C10 3.15 0.75 3.58; H11 3.35 1.61 2.91; H12 2.20 0.94 4.09; H13 3.95 0.72 4.34; C14 2.90 -1.78 3.65; H15 1.94 -1.74 4.18; H16 3.70 -1.85 4.41; H17 2.92 -2.70 3.05; Si(s) 0.02 -1.01 0.00; Si(s) 2.84 -0.30 0.00"}, "run_times": ["a search for a fragment's poses with the learned potential PET-MAD (107 atoms): 709 s on 16 vCPUs (Intel Xeon).", "relaxations with a learned potential, and not DFT (107 atoms): 27 s on one shared H100.", "rev-vdW-DF2 relaxation of a slab, 6 runs (90 to 107 atoms): 25 to 521 s each on 16 vCPUs (AMD EPYC, Intel Xeon).", "rev-vdW-DF2 single point on a slab, with a search for lower electronic states, 3 runs (90 to 107 atoms): 59 to 627 s each on 16 vCPUs (AMD EPYC, Intel Xeon).", "r²SCAN+rVV10 single point on a slab, with a search for lower electronic states, 2 runs (90 to 107 atoms): 132 to 195 s each on 16 vCPUs (AMD EPYC).", "optB88-vdW single point on a slab, with a search for lower electronic states, 2 runs (90 to 107 atoms): 104 to 154 s each on 16 vCPUs (Intel Xeon).", "RPBE single point on a slab, with a search for lower electronic states, 2 runs (90 to 107 atoms): 38 to 75 s each on 16 vCPUs (AMD EPYC, Intel Xeon).", "rev-vdW-DF2 force constants of an adsorbate by finite differences in the DFT code, 3 runs (107 atoms): 588 to 1,769 s each on 16 vCPUs (AMD EPYC, Intel Xeon)."]}